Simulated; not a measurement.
{"formula": "Mg4HgS5", "space_group": "R3m", "property": "a calculation that gave no result", "of": {"calculation": "a switching path"}, "method": {"name": "a switching path, for the crystal as relaxed in r²SCAN", "program": "The DFT code for the ground state"}, "notes": ["The remaining notes are on the crystal's structure and ground state.", "The gap in r²SCAN is typically 20 to 30% too narrow, by our tests."], "structure": {"cell": {"a": 4.044, "c": 49.432}, "sites": [["Mg", "3a", 0, 0, 0], ["Mg", "3a", 0, 0, 0.1969], ["Mg", "3a", 0, 0, 0.3988], ["Mg", "3a", 0, 0, 0.7978], ["Hg", "3a", 0, 0, 0.597], ["S", "3a", 0, 0, 0.1472], ["S", "3a", 0, 0, 0.3492], ["S", "3a", 0, 0, 0.5454], ["S", "3a", 0, 0, 0.7482], ["S", "3a", 0, 0, 0.9505]], "relaxed_in": "r²SCAN", "starting_structure": "a calculated one from the Alexandria database"}, "ground_state": {"method": "r²SCAN", "program": "dft", "energy_above_hull_meV_per_atom": 38, "magnetic_order": "none"}, "notes_on_the_results": {"notes": ["The polarisation would be the change from a reference, a non-polar structure halfway to the reversed crystal, and each one that DFT was given couldn't be relaxed, or changed too far as it relaxed. The search found only far references, which take a large shear, or a shift of over 1.2 Å for some atom or 0.56 Å as a root mean square. A real crystal may well not switch by so long a route. Of four far references that were found, DFT was given only the nearest two."]}, "run_times": {"this_calculation": ["The learned potential PET-OMat, screening of polarisation-switching paths (10 atoms, 4 paths): 18 s on 4 vCPUs (Intel Xeon).", "r²SCAN relaxation, 3 runs (10 atoms, 48 k-points): from 12 s (4 steps) to 28 s (15 steps) on 4 vCPUs (AMD EPYC), summing to 67 s.", "r²SCAN relaxation, 2 runs (10 atoms): 13 s (256 k-points, 5 steps) and 16 s (588 k-points, 4 steps) on 16 vCPUs (AMD EPYC).", "r²SCAN single point (10 atoms, 200 k-points): 16 s on 4 vCPUs (AMD EPYC).", "Together these used 14 vCPU-minutes."]}}